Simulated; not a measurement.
{"formula": "BiCrAsO6", "space_group": "C2", "property": "altermagnetism and spin splitting", "method": {"name": "r²SCAN+U (U = 1 eV on Cr)", "program": "dft", "known_error": "Its classing of a given order agreed with a second analysis for all 137 antiferromagnets in our tests, so it is as sure as the calculated order and structure."}, "notes": ["These values belong to the calculated collinear order, which may well not be the real one, and another order would have others.", "The values leave out spin–orbit coupling.", "The remaining notes are on the crystal's structure and ground state.", "The ground state's two gaps alone don't show whether spin–orbit coupling has inverted the bands.", "r²SCAN+U can choose the wrong magnetic order, or give one to a crystal that really has none."], "structure": {"cell": {"a": 5.029, "b": 8.532, "c": 4.974, "beta": 91.23}, "sites": [["Bi", "2a", 0, 0, 0], ["Cr", "2b", 0, 0.6654, 0.5], ["As", "2b", 0, 0.3236, 0.5], ["O", "4c", 0.1253, 0.4847, 0.705], ["O", "4c", 0.1793, 0.1814, 0.7114], ["O", "4c", 0.2002, 0.7993, 0.7089]], "relaxed_in": "r²SCAN+U (U = 1 eV on Cr)", "starting_structure": "a calculated one from the Alexandria database"}, "values": {"is_altermagnet": false, "largest_spin_moment_within_a_sphere_μB": 1.69}, "ground_state": {"method": "r²SCAN+U", "program": "dft", "energy_above_hull_meV_per_atom": 42, "magnetic_order": "antiferromagnetic"}, "notes_on_the_results": {"notes": ["In the calculated order, spins are opposed in half of the Cr–Cr pairs at 4.95 Å and in none at 4.97 Å. The real crystal's pattern can be another.", "It isn't an altermagnet, since a translation takes one spin's atoms to the other's, which makes the two spins' bands the same at every k-point. None of the orders that were searched is one.", "The remaining notes are on the crystal's structure and ground state.", "In our tests on oxides of tetravalent or pentavalent Cr, so narrow a gap in r²SCAN with a U was typically a quarter of HSE06's. So it may be several times too narrow, though the only one that we could set against measurement was too wide."]}}